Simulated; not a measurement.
{"formula": "La2YRhO6", "space_group": "P2_1/c", "property": "dielectric response", "method": {"name": "r²SCAN perturbation theory, at 0 K", "program": "dft"}, "notes": ["The indices and the reflectance, at normal incidence, hold well below the gap and above the vibrations, and the polarisability is by Clausius and Mossotti's relation. A single permittivity is a mean over directions, and the single index and the reflectance follow from the mean electronic permittivity. The principal indices are listed lowest first, and the birefringence is their spread.", "Tensors have x along a and y in the plane of a and b, and a Born tensor is that of the atom at its site's listed position, with a row for each direction of the field. An element's sites are numbered in the structure's order.", "The listed frequencies are harmonic, at Γ and transverse, with each degenerate set given once. Stability away from Γ wasn't calculated.", "The remaining notes are on the crystal's structure and ground state.", "In our tests on compounds of Rh, Ir, Pd, Pt or Au with oxygen or a halogen, the gap in r²SCAN was typically 30 to 50% narrower than HSE06's, which may itself be too wide."], "caution": "Some of these results are doubtful; see the notes after them.", "values": {"static_permittivity": 21.8, "electronic_permittivity": 5.26, "ionic_permittivity": 16.6, "refractive_index": 2.29, "principal_refractive_indices": [2.274, 2.292, 2.315], "birefringence": 0.041, "reflectance_below_the_gap": 0.154, "electronic_polarisability_Å3_per_formula_unit": 19.3, "static_permittivity_tensor": [[22.2, 0, 0.7], [0, 21.1, 0], [0.7, 0, 22.2]], "electronic_permittivity_tensor": [[5.25, 0, -0.01], [0, 5.36, 0], [-0.01, 0, 5.17]], "born_charges_e": [{"site": "La", "mean": 4.27, "tensor": [[4.42, -0.31, -0.19], [-0.25, 4.36, 0.13], [0.02, 0.28, 4.03]]}, {"site": "Y", "mean": 4.36, "tensor": [[4.33, -0.32, 0.45], [0.11, 4.42, 0.12], [-0.15, 0.22, 4.34]]}, {"site": "Rh", "mean": 2.16, "tensor": [[2.16, -0.08, 0.15], [-0.18, 2.16, -0.03], [-0.02, 0.04, 2.18]]}, {"site": "O1", "mean": -2.53, "tensor": [[-2.46, -0.35, -0.26], [-0.36, -1.92, 0.12], [-0.24, -0.01, -3.23]]}, {"site": "O2", "mean": -2.51, "tensor": [[-2.74, 0.62, 0.07], [0.57, -2.74, 0.19], [0.2, 0.14, -2.04]]}, {"site": "O3", "mean": -2.49, "tensor": [[-2.46, -0.54, 0.07], [-0.56, -2.99, 0.32], [0.1, 0.36, -2.03]]}], "infrared_active_frequencies_cm-1": [75, 97, 102, 126, 135, 139, 150, 151, 175, 207, 224, 234, 239, 244, 256, 259, 281, 283, 286, 323, 332, 333, 353, 369, 370, 429, 435, 486, 488, 491, 508, 514, 514], "permittivity_that_each_adds": [0.11, 0.17, 0.03, 2.72, 0.78, 2.94, 1.17, 1.43, 0.4, 0.2, 0.64, 0.49, 0.86, 0.01, 0.19, 0.24, 0.01, 0.03, 0.05, 0.35, 0.16, 0.07, 0.64, 0.12, 0.74, 0.01, 0.03, 0.55, 0.07, 0.64, 0.01, 0.22, 0.44], "other_optical_frequencies_cm-1": [94, 100, 117, 124, 124, 149, 179, 199, 233, 233, 262, 287, 329, 353, 358, 362, 368, 454, 570, 574, 576, 618, 646, 649], "highest_polar_longitudinal_frequency_cm-1": 635}, "structure": {"cell": {"a": 5.712, "b": 5.904, "c": 9.88, "beta": 124.25}, "sites": [["La", "4e", 0.2673, 0.0536, 0.7509], ["Y", "2a", 0, 0, 0], ["Rh", "2d", 0.5, 0, 0.5], ["O", "4e", 0.1536, 0.0382, 0.2612], ["O", "4e", 0.2649, 0.6949, 0.0554], ["O", "4e", 0.3678, 0.2098, 0.0563]], "relaxed_in": "r²SCAN", "starting_structure": "a calculated one from the Alexandria database"}, "ground_state": {"method": "r²SCAN", "program": "dft", "energy_above_hull_meV_per_atom": 32, "magnetic_order": "none"}, "notes_on_the_results": {"notes": ["The k-mesh may be coarse for the vibrations. It wasn't refined further, since a small error in their forces would change the static permittivity by under 4%.", "Of the 16.6 that the ions add to the mean permittivity, 2.94 comes from the vibration at 139 cm⁻¹ (kinetic energy 42% La, 28% Rh, 19% O and 12% Y), 2.72 from that at 126 cm⁻¹ (34% La, 32% O and 32% Rh) and 1.43 from that at 151 cm⁻¹ (37% La, 34% Rh, 16% O and 13% Y). The lowest vibration that adds 0.1 or more is at 75 cm⁻¹ (75% La), and adds 0.11. The polar vibrations' mean frequency, weighted by what each adds and taken over inverse squares, is 165 cm⁻¹.", "The lowest optical vibration's kinetic energy is 75% La, and the highest one's 100% O.", "The structure's symmetry forbids piezoelectricity."], "on_the_method": {"known_error": "In our tests against measurements, in r²SCAN, electronic permittivities over 5, in transition metals' compounds, were typically 16% too high (12 crystals), and static ones from 20 to 40 were 16% off (20, mostly measured at room temperature)."}}, "run_times": {"this_property": ["r²SCAN DFPT Γ-point phonons, permittivity and Born charges with their ground state (20 atoms, 60 k-points, further k-points of its own for the field's response): 96 s on 16 vCPUs (Intel Xeon)."]}}